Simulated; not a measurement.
{"formula": "CaMnAgP", "space_group": "P4/nmm", "property": "band gap", "method": {"name": "HSE06, without phonons or spin–orbit coupling", "program": "dft", "known_error": "In our tests HSE06 closed several narrow gaps, of up to 0.3 eV, and an optical one of 0.75 eV. A zero can also be false where the real crystal has a lower symmetry."}, "notes": ["The run keeps the crystal's symmetry, so it could miss a gap that needs orbitals or charges to order.", "The remaining notes are on the crystal's structure and ground state.", "r²SCAN can give a metal moments that are too large, or that the real one lacks, and can choose the wrong order."], "values": {"band_gap_eV": 0.0}, "structure": {"origin_choice": 2, "cell": {"a": 3.875, "c": 10.659}, "sites": [["Ca", "2c", 0.25, 0.25, 0.2583], ["Mn", "2a", 0.75, 0.25, 0], ["Ag", "2b", 0.75, 0.25, 0.5], ["P", "2c", 0.25, 0.25, 0.8635]], "relaxed_in": "r²SCAN", "starting_structure": "a calculated one from the Alexandria database"}, "ground_state": {"method": "r²SCAN", "program": "dft", "energy_above_hull_meV_per_atom": 82, "band_gap_eV": 0.0, "magnetic_order": "antiferromagnetic"}, "run_times": {"this_property": ["HSE06 single point with band energies (16 atoms, 50 k-points, bands at 13 k-points, spin-polarised): 1.8 min on 16 vCPUs (AMD EPYC).", "HSE06 single point (16 atoms, 50 k-points, spin-polarised): 77 s on 16 vCPUs (AMD EPYC).", "Together these used 50 vCPU-minutes."]}}